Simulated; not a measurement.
{"formula": "PbZrO3", "space_group": "Pbam", "property": "a dopant's or impurity's charge states, levels and formation energy", "of": {"defect": "Gd on Pb's site", "site": ["Pb", "4h", 0.1936, 0.1242, 0.5]}, "series": ["Guests on Pb's site in PbZrO3 (Pbam)", "Gd on Pb's site in different crystals"], "results": {"r²SCAN": {"method": {"name": "r²SCAN supercell at one k-point, searched from several starting structures in PBEsol, corrected for its size, and set against HSE06's band edges, with the energies of the states that are stable or nearly so from a larger supercell of 160 atoms, with the 4f electrons of Gd held in the core, as many as Gd³⁺ has", "program": "VASP 6.6.1 for the supercells and the alignment of the band edges, and our DFT code for the host's permittivities, gap in HSE06 and competing phases, with our own scripts for the search, the relaxations and the size correction", "known_error": "As it's run here, 16 levels of single donors were 0.12 eV from measured ones on average, or 39% of their mean depth. It gave no value for 4 more, which may be the harder ones. The tests of the method as it's run here weren't blind: the calculation, and our rules for which values count, were refined after results on those cases had been seen, though nothing was fitted to them. With earlier builds and no larger supercell, a blind test missed our pass mark on 20 donors, whose depths were 0.15 eV from measured ones on average (75% of the mean depth). Any level at which the 4f shell of Gd gains or loses an electron is missing, and so is any charge that needs one. Formation energies were checked only for 8 interstitial 3d metals in Si, and were 0.43 eV (16%) from measured ones on average, and mostly too low.", "formation_energies": "They are VASP's, all raised by 0.16 eV, which is our DFT code's difference from it on single points at a charge of +1, each with its own elements. That is because VASP's PAW files here are lighter."}, "values": {"host_band_gap_in_HSE06_eV": 3.85, "stable_charges": [1, -1], "transition_levels": [{"charges": "+1/-1", "above_valence_band_eV": 3.59, "below_conduction_band_eV": 0.27}], "formation_energy_with_fermi_level_at_valence_band_top_eV": {"+1": -1.86, "-1": 5.32}, "formation_energy_with_fermi_level_in_mid_gap_eV": 0.07, "growth_for_these_energies": {"favours_the_defect": "most", "chemical_potentials_from_elements_at_0_K_eV": {"Gd": -5.82, "Pb": 0.0}, "in_equilibrium_with": ["the phases into which the crystal would decompose, in its place", "elemental Pb", "solid PbO from the Materials Project", "solid ZrO₂ from the Materials Project", "solid Gd₄Zr₃O₁₂ (structure by analogy)"]}}, "bader_charges": {"method": "Bader's partition of r²SCAN's density in our DFT code, on VASP's structures and spins, in units of e. They are usually much smaller than formal charges.", "by_the_cell's_charge": {"+1": {"guest": 2.23, "atom_that_it_replaces": 1.38, "nearest_neighbours": [{"element": "O", "count": 8, "mean_charge": -1.37, "in_the_perfect_crystal": -1.35}]}, "−1": {"guest": 2.2, "atom_that_it_replaces": 1.38, "nearest_neighbours": [{"element": "O", "count": 8, "mean_charge": -1.37, "in_the_perfect_crystal": -1.35}]}}}, "second_code": {"method": "Our DFT code repeated the stable states in r²SCAN as single points on VASP's structures and spins, with its own PAW files and its own energies of the elements. It then searched each for a lower electronic state, with the spin free and the atoms held. The structures, the band edges, any change in a larger supercell and any hydrogen-like estimate are taken from the first calculation, so those aren't checked.", "levels_above_valence_band": {"(+1/−1)": {"VASP_eV": 3.59, "dft_eV": 3.61, "difference_as_percent_of_the_gap": 0.6}}, "formation_energy_from_the_elements_in_mid_gap": {"VASP_eV": -5.91, "dft_eV": -5.75, "difference_as_percent": 2.7}, "search_by_charge": {"+1": "It found no state more than 0.05 eV lower.", "−1": "It found no state more than 0.05 eV lower."}}}, "HSE06": {"method": {"name": "HSE06 supercell at one k-point, with the atoms relaxed from where r²SCAN left them after a search in PBEsol, and corrected for its size, with r²SCAN's changes of energy in a larger supercell of 160 atoms, with the 4f electrons of Gd held in the core, as many as Gd³⁺ has", "program": "Our DFT code, after the semilocal runs in VASP 6.6.1, with our own scripts for the search, the relaxations and the size correction", "known_error": "As it's run here, 19 levels of single donors were 0.10 eV from measured ones on average, or 32% of their mean depth. It gave no value for 1 more, which may be the harder ones. The tests of the method as it's run here weren't blind: the calculation, and our rules for which values count, were refined after results on those cases had been seen, though nothing was fitted to them. With an earlier build of VASP, no larger supercell and the atoms held, a blind test missed our pass mark on 20 donors, whose depths were 0.13 eV from measured ones on average (59% of the mean depth). Any level at which the 4f shell of Gd gains or loses an electron is missing, and so is any charge that needs one."}, "values": {"host_band_gap_eV": 3.93, "stable_charges": [1, -1], "transition_levels": [{"charges": "+1/-1", "above_valence_band_eV": 3.65, "below_conduction_band_eV": 0.28}]}}, "DD-RSH-CAM": {"method": {"name": "DD-RSH-CAM supercell at one k-point, with the atoms relaxed from where r²SCAN left them after a search in PBEsol, and corrected for its size, with r²SCAN's changes of energy in a larger supercell of 160 atoms, with the 4f electrons of Gd held in the core, as many as Gd³⁺ has", "program": "Our DFT code, after the semilocal runs in VASP 6.6.1, with our own scripts for the search, the relaxations and the size correction", "known_error": "As it's run here, 20 levels of single donors were 0.15 eV from measured ones on average, or 50% of their mean depth, and mostly too deep. The tests of the method as it's run here weren't blind: the calculation, and our rules for which values count, were refined after results on those cases had been seen, though nothing was fitted to them. With an earlier build of VASP, no larger supercell and the atoms held, a blind test missed our pass mark on 17 donors, whose depths were 0.19 eV from measured ones on average (79% of the mean depth). Any level at which the 4f shell of Gd gains or loses an electron is missing, and so is any charge that needs one."}, "values": {"stable_charges": null, "transition_levels": null}}}, "agreement": "The functionals r²SCAN and HSE06 agree that this defect can turn positive (a donor level) or negative (an acceptor level), and that it is stable at a charge of +1 and −1. A level counts here however deep it is, and needn't dope the crystal. The defect has no settled list of charges in DD-RSH-CAM. The one level that can be compared is (+1/−1): r²SCAN and HSE06 put it 93% and 93% of the way up their gaps, and differ by under 1% of the gap. Levels that aren't settled in DD-RSH-CAM are left out of this comparison, and may differ more. These results aren't independent: the hybrids start from r²SCAN's structures and spins, or from each other's, and try no other charge, and r²SCAN takes HSE06's band edges.", "formation_energy_from_the_elements_in_mid_gap": {"about": "The guest comes from its element at 0 K, and any atom that it replaces returns to its own, so no compound limits their chemical potentials. The Fermi level is in the middle of HSE06's gap, and each method has its own lowest charge there. The elements have r²SCAN's structures and magnetic orders in each method, but for weak moments and moves worth under 0.05 eV, and any change that r²SCAN found in a larger supercell is added in each. Unless it's noted otherwise, the r²SCAN and rev-vdW-DF2 values are VASP's, shifted by our DFT code's difference from it on single points in r²SCAN. The HSE06 value comes from the same code and supercells as its levels, with no dispersion forces. The rev-vdW-DF2 value comes from single points in VASP on r²SCAN's structures and spins, at each charge within 0.5 eV of the lowest in r²SCAN. HSE06's and rev-vdW-DF2's formation energies haven't been checked against measurements. The 4f electrons of Gd are held in the core, in the metal too, which may move all these values alike by some tenths of an eV.", "r²SCAN": {"program": "VASP, shifted towards our DFT code", "charge": 1, "energy_eV": -5.75}, "HSE06": {"program": "our DFT code", "charge": 1, "energy_eV": -5.82, "by_charge_with_fermi_level_at_valence_band_top_eV": {"+1": -7.78, "−1": -0.48}}, "rev-vdW-DF2": {"program": "VASP, shifted towards our DFT code", "charge": 1, "energy_eV": -5.37}, "agreement": {"on_the_sign": "they agree", "spread_eV": 0.45, "spread_as_percent_of_the_mean_size": 8}}, "explaining_quantities": {"about": "These are for the first supercell, and the charges that came out stable, except those whose energy is only an estimate. Each functional relaxes from the last one's structure, and stops once it's predicted to gain under 8 meV more (16 in r²SCAN, after its first step), so distances may be a few hundredths of an Å off its own minimum, or still the last one's. One k-point can split bonds that should be equal, by as much as 6% for a soft centre in a narrow gap, and so a splitting of that size doesn't show a real distortion. A guest's move off its site may be false too. Orbitals are Kohn–Sham ones at the supercell's one k-point, which misses the band edges, and count from that functional's own valence-band top with no correction for the cell's charge, so they aren't transition levels. The nearest atoms needn't all be bonded.", "host_band_edges_on_r²SCAN's_structure_with_the_mean_potentials_aligned": {"r²SCAN": {"valence_band_top_eV": 0.0, "conduction_band_bottom_eV": 3.27}, "HSE06": {"valence_band_top_eV": -0.44, "conduction_band_bottom_eV": 3.41}}, "host_static_permittivity_in_r²SCAN_principal_values": [45.6, 101.4, 156.6], "r²SCAN": {"moments_and_shares": "within VASP's atomic spheres", "nearest_atoms_of_the_replaced_atom_Å": {"O": [2.51, 2.51, 2.51, 2.65, 2.83, 2.83, 3.01, 3.01]}, "by_charge": {"+1": {"nearest_atoms_Å": {"O": [2.38, 2.4, 2.41, 2.41, 2.57, 2.57, 2.64, 2.64]}, "guest_off_its_site_Å": 0.09, "largest_move_of_a_host_atom_Å": 0.42, "the_cell's_moment_μB": 0, "highest_filled_orbital": {"eV": -0.2, "percent_on_the_guest": 0}, "lowest_empty_orbital": {"eV": 3.82, "percent_on_the_guest": 3}}, "-1": {"nearest_atoms_Å": {"O": [2.27, 2.39, 2.39, 2.4, 2.47, 2.56, 2.62, 2.66]}, "guest_off_its_site_Å": 0.09, "largest_move_of_a_host_atom_Å": 0.9, "the_cell's_moment_μB": 0, "highest_filled_orbital": {"eV": 2.24, "percent_on_the_guest": 2}, "lowest_empty_orbital": {"eV": 3.56, "percent_on_the_guest": 1}}}}, "HSE06": {"moments_and_shares": "Hirshfeld's and Voronoi's, in our DFT code", "nearest_atoms_of_the_replaced_atom_Å": {"O": [2.46, 2.5, 2.5, 2.69, 2.81, 2.81, 3.04, 3.04]}, "by_charge": {"+1": {"nearest_atoms_Å": {"O": [2.39, 2.44, 2.44, 2.44, 2.57, 2.57, 2.69, 2.69]}, "guest_off_its_site_Å": 0.04, "largest_move_of_a_host_atom_Å": 0.39, "the_cell's_moment_μB": 0, "highest_filled_orbital": {"eV": -0.27, "percent_on_the_guest": 0}, "lowest_empty_orbital": {"eV": 4.5, "percent_on_the_guest": 1}}, "-1": {"nearest_atoms_Å": {"O": [2.28, 2.39, 2.4, 2.42, 2.49, 2.56, 2.64, 2.68]}, "guest_off_its_site_Å": 0.07, "largest_move_of_a_host_atom_Å": 0.89, "the_cell's_moment_μB": 0, "highest_filled_orbital": {"eV": 2.46, "percent_on_the_guest": 1}, "lowest_empty_orbital": {"eV": 4.24, "percent_on_the_guest": 0}}}}, "DD-RSH-CAM": {"moments_and_shares": "Hirshfeld's and Voronoi's, in our DFT code", "nearest_atoms_of_the_replaced_atom_Å": {"O": [2.39, 2.56, 2.56, 2.65, 2.72, 2.72]}, "by_charge": {"+1": {"is_settled": false, "nearest_atoms_Å": {"O": [2.38, 2.44, 2.45, 2.45, 2.51, 2.51, 2.75, 2.75]}, "guest_off_its_site_Å": 0.02, "largest_move_of_a_host_atom_Å": 0.38, "the_cell's_moment_μB": 0, "highest_filled_orbital": {"eV": -0.36, "percent_on_the_guest": 0}, "lowest_empty_orbital": {"eV": 4.97, "percent_on_the_guest": 1}}, "-1": {"is_settled": false, "nearest_atoms_Å": {"O": [2.29, 2.36, 2.37, 2.42, 2.46, 2.47, 2.57]}, "guest_off_its_site_Å": 0.15, "largest_move_of_a_host_atom_Å": 0.95, "the_cell's_moment_μB": 0, "highest_filled_orbital": {"eV": 2.56, "percent_on_the_guest": 1}, "lowest_empty_orbital": {"eV": 4.9, "percent_on_the_guest": 0}}}}}, "structure": {"host": {"relaxed_in": "r²SCAN", "relaxed_by": "our DFT code", "cell": {"a": 5.916, "b": 11.826, "c": 8.22}, "sites": [["Pb", "4g", 0.2027, 0.1301, 0], ["Pb", "4h", 0.1936, 0.1242, 0.5], ["Zr", "8i", 0.2397, 0.3762, 0.2504], ["O", "4e", 0, 0, 0.2963], ["O", "4f", 0, 0.5, 0.2687], ["O", "4g", 0.1987, 0.9032, 0], ["O", "4h", 0.2235, 0.8446, 0.5], ["O", "8i", 0.0328, 0.2382, 0.2205]], "starting_structure": "a measured one from the Crystallography Open Database"}, "defect_in_r²SCAN": {"supercell_vectors_Å": [[-5.916, 0.0, 8.22], [5.916, 0.0, 8.22], [0.0, 11.826, 0.0]], "the_16_nearest_atoms_from_the_guest_by_charge_Å": {"+1": [["O", -2.35, 0.41, 0.0], ["O", -1.1, -1.47, -1.55], ["O", -1.1, -1.47, 1.55], ["O", 0.62, 2.33, 0.0], ["O", -0.75, 1.21, -2.14], ["O", -0.75, 1.21, 2.14], ["O", 1.65, -1.22, 1.67], ["O", 1.65, -1.22, -1.67], ["Zr", -2.61, -0.01, -2.05], ["Zr", -2.61, -0.01, 2.05], ["O", 0.25, -3.35, 0.0], ["O", 3.52, 0.38, 0.0], ["Zr", 0.45, -2.9, -2.02], ["Zr", 0.45, -2.9, 2.03], ["O", 2.16, 1.69, 2.28], ["O", 2.17, 1.7, -2.28]], "-1": [["O", 1.36, -0.84, -1.61], ["O", -2.35, 0.38, -0.04], ["O", -1.1, -1.54, 1.46], ["O", 0.61, 2.32, -0.04], ["O", -1.13, -1.53, -1.57], ["O", -0.76, 1.19, 2.13], ["O", 1.62, -1.19, 1.67], ["O", -0.81, 1.23, -2.22], ["Zr", -2.61, -0.06, 2.01], ["Zr", -2.59, -0.01, -2.09], ["O", 0.7, -3.32, -0.08], ["Zr", 0.57, -2.8, -2.05], ["O", 2.18, 1.69, 2.21], ["O", 3.55, 0.33, -0.05], ["Zr", 0.36, 2.95, 1.98], ["Zr", 0.41, -2.94, 2.0]]}}}, "notes": {"on all the methods": ["The perfect crystal gains by a distortion that a defect or a carrier set off in another calculation, so it is probably unstable at 0 K. These numbers count from the undistorted form, and a state whose cell has taken up that distortion comes out too low.", "Charges from +1 to −1 were calculated, in a supercell of 80 atoms whose images lie 10.1 Å apart. There, at one mean-value k-point, away from Γ, VASP relaxed 57 defect structures with PBEsol, and then, with r²SCAN, the best at each charge that the defect held. A relaxation stops, often at its first step in the second functional, once it is predicted to gain under 4 meV more in the first or 8 meV in the second (16 after its first step), and that gain is counted. One that runs out of steps may have up to 50 meV left. The size correction (after Kumagai and Oba) uses a static permittivity of 46 to 157 by axis. Of the structures in PBEsol, 28 began from random distortions on the reported site, at charges of +1, 0 and −1, and six of these came to no usable end. Where PBEsol left other forms near the best there, the lowest few were relaxed in r²SCAN too. That stage found no clearly lower state that is counted. Each of two sites of Pb had its own search through the charges. The numbers here are for the site Pb2, on which the defect costs least in r²SCAN, to within 0.05 eV, at a charge of −1.", "An element's sites are numbered in the order in which the structure lists them.", "Every value leaves out spin–orbit coupling, which in r²SCAN narrows the host's gap by 0.29 eV (9%).", "The host was relaxed with its symmetry kept. On a coarser k-mesh that both codes took, VASP's gap with the supercell's PAW files differs from our DFT code's in HSE06 by +0.016 eV (+0.4%), and in DD-RSH-CAM by +0.048 eV (+1.1%). The conduction-band bottom is set by our DFT code's gap, so depths below it from VASP's cells would change by as much against VASP's own.", "DD-RSH-CAM's share of exact exchange comes from the electronic permittivity in r²SCAN, and wasn't made self-consistent. Fitted to the screening in the random-phase approximation on r²SCAN's bands, its inverse range is 1.36 Å⁻¹.", "The search can still miss a lower structure. In 91 settled defects of a random sample, twelve further random starting structures at each charge that they held lowered the least energy at some Fermi level by over 0.1 eV in 11, in r²SCAN's first supercell. The median of those falls was 0.4 eV (17% of the gap), and the largest 1.9 eV. Counting unstable charges too, 27 of 424 states fell by over 0.1 eV. This record's values include no such further random structures.", "To scale any error here, 0.1 eV is 2.6% of this crystal's gap in HSE06. The tests and other runs of ours that the methods' notes cite mostly used earlier builds of the programs."], "on r²SCAN": ["Aligned by the mean electrostatic potential, HSE06's valence-band top lies 0.45 eV below r²SCAN's, and its conduction-band bottom 0.14 eV above r²SCAN's, whose gap is 3.27 eV with the supercell's settings. Unless it is said below, a deep level stays put while those edges move, so its depth changes by that edge's shift.", "With r²SCAN, VASP also relaxed the states that are stable or nearly so in a larger supercell, of 160 atoms whose images lie 14.4 Å apart, and corrected them likewise. That changed their energies by +0.02 eV at +1, +0.01 eV at 0, +0.30 eV at 0 with the electron trapped, +0.13 eV at 0 with the electron trapped in another way and +0.04 eV at −1. In the larger cell the electron gains nothing by trapping itself. The results include those changes, while the structures are the first cell's. Any other charge takes the change of the nearest one that was repeated without a trapped carrier. Counting from the valence-band top, the first cell alone gave (+1/−1) at 3.58 eV.", "The level (+1/−1) takes more than one electron at once (negative U), and there the charge 0 lies 0.27 eV higher by a hydrogen-like estimate.", "At a charge of +1, it has 8 O at 2.38 to 2.64 Å, where Pb had 8 O at 2.49 to 3.01 Å. At a charge of −1, it has 8 O at 2.27 to 2.66 Å, where Pb had 8 O at 2.49 to 3.01 Å, and one O atom has moved 0.9 Å towards the defect's site.", "These energies put the crystal 34 meV per atom above its competing phases of other formulas, so it is taken as level with them, which narrows the chemical potentials' range or fixes them.", "The 4f electrons of Gd are held in the core, so any band edge, level or trapping that they would bring is left out.", "The levels on the other site are only for information, and are from r²SCAN's energies in the first supercell, counted from HSE06's valence-band top. On Pb1 it costs 0.28 eV more in mid-gap, and has (+1/−1) at 3.51 eV.", "O₂ is taken as no richer than at 1000 K and 1 bar, and all else is at 0 K. With the Fermi level less than 1.86 eV above the valence-band top its energy is below zero, so it would form until it had pushed the Fermi level back.", "In such a compound of Pb, HSE06's gap may be too wide as well as too narrow, and the levels' depths err with it. The edges' error also passes into the formation energies of charged states, and of those with a shallow or localised carrier.", "The chemical potentials rest on energies at 0 K in r²SCAN, by our DFT code, of the elements, the host and any competing phases, each relaxed within its symmetry and searched for lower magnetic states in small cells. Those phases were picked from lists of known and predicted crystals by earlier calculations and learned potentials' estimates, so one may have been missed. Unmeasured cells that seem to be only the host with a little of the guest weren't counted.", "The potentials depend on a compound of which our lists have no measured structure. If it isn't really so stable, the defect would usually cost less.", "In our DFT code's runs too the 4f electrons of Gd were held in the core, which can put a potential that is counted from the metal some tenths of an eV off.", "Between the charges +1 and −1 this Gd's Bader charge changes by only 0.03 e, so the carriers that make that difference probably lie mostly on the host's atoms.", "This Gd has its usual valence at a charge of +1, so at −1 the last electrons may be trapped on the host's atoms beside it.", "Only the nearest neighbours are listed, so longer bonds may be left out."], "on HSE06": ["Our DFT code then relaxed the perfect cell and four of the defect's structures in HSE06, on the same lattice. The perfect cell's atoms moved by up to 0.05 Å, which gained 0.08 eV, and the defect's structures were given the same moves beforehand. The valence-band top and the gap of 3.92 eV are HSE06's by our DFT code for the crystal's own cell, whose atoms were relaxed likewise, but on a k-mesh and with its symmetry kept. That widened the gap by 0.07 eV.", "At each structure's end our DFT code searched for a lower electronic state, with the net spin free. The atoms were held in that search, so it can miss a state that is lower only once they have moved. For the states that count it found none more than 0.03 eV lower.", "With r²SCAN, VASP also relaxed the states that are stable or nearly so in a larger supercell, of 160 atoms whose images lie 14.4 Å apart, and corrected them likewise. That changed their energies by +0.02 eV at +1, +0.01 eV at 0 and +0.04 eV at −1. In the larger cell the electron gains nothing by trapping itself. HSE06 wasn't run in that cell, and its energies at those charges are given the same changes. Any other charge takes the change of the nearest one that was repeated without a trapped carrier. Where its own electron is spread and not trapped, that state takes the change of the one without it.", "As the Fermi level rises through the gap, the defect's charge goes from +1 to −1. (+1/−1) lies 3.65 eV above the valence-band top and 0.28 eV below the conduction-band bottom. It takes more than one electron at once (negative U), and there the charge 0 lies 0.28 eV higher by a hydrogen-like estimate.", "Counting from the valence-band top, the study from r²SCAN's energies, in HSE06's gap of 3.85 eV on r²SCAN's structure, has (+1/−1) at 3.59 eV.", "At a charge of +1, it has 8 O at 2.39 to 2.69 Å, where Pb had 6 O at 2.45 to 2.80 Å. At a charge of −1, it has 8 O at 2.28 to 2.68 Å, where Pb had 6 O at 2.45 to 2.80 Å, and one O atom has moved 0.9 Å towards the defect's site.", "The defect's own relaxation in HSE06 gained 0.04 eV at +1, 0.04 eV at 0 and 0.06 eV at −1.", "The 4f electrons of Gd are held in the core, so any band edge, level or trapping that they would bring is left out.", "The levels on the other site are only for information, and are from r²SCAN's energies in the first supercell, counted from HSE06's valence-band top. On Pb1 it costs 0.28 eV more in mid-gap, and has (+1/−1) at 3.51 eV.", "In such a compound of Pb, HSE06's gap may be too wide as well as too narrow, and the levels' depths err with it.", "This Gd has its usual valence at a charge of +1, so at −1 the last electrons may be trapped on the host's atoms beside it.", "Only the nearest neighbours are listed, so longer bonds may be left out."], "on DD-RSH-CAM": ["Our DFT code then relaxed the perfect cell and four of the defect's structures in DD-RSH-CAM, on the same lattice. The perfect cell's atoms moved by up to 0.17 Å, which gained 0.35 eV, and the defect's structures were given the same moves beforehand. The valence-band top and the gap of 4.42 eV are DD-RSH-CAM's by our DFT code for the crystal's own cell, whose atoms were relaxed likewise, but on a k-mesh and with its symmetry kept. That widened the gap by 0.08 eV. DD-RSH-CAM's share of exact exchange falls from 100% at short range to 18% at long range, which is the inverse of the crystal's electronic permittivity, and is half way between at 0.4 Å. Where a band edge is made of d levels whose shell isn't full, DD-RSH-CAM's gap can be far too wide: by 1 to 3 eV in the monoxides from MnO to NiO (Liu et al., 2020, J. Phys.: Condens. Matter 32, 015502). In our tests it is 0.7 eV too wide in TiO₂, whose shell is empty, and in LiCoO₂, whose cobalt has no moment, it is 6.5 eV where HSE06 gives 4.2.", "At each structure's end our DFT code searched for a lower electronic state, with the net spin free. The atoms were held in that search, so it can miss a state that is lower only once they have moved. For the states that count it found none more than 0.03 eV lower.", "With r²SCAN, VASP also relaxed the states that are stable or nearly so in a larger supercell, of 160 atoms whose images lie 14.4 Å apart, and corrected them likewise. That changed their energies by +0.02 eV at +1, +0.01 eV at 0 and +0.04 eV at −1. In the larger cell the electron gains nothing by trapping itself. DD-RSH-CAM wasn't run in that cell, and its energies at those charges are given the same changes. Any other charge takes the change of the nearest one that was repeated without a trapped carrier. Where its own electron is spread and not trapped, that state takes the change of the one without it.", "Its levels in DD-RSH-CAM aren't settled, since the perfect crystal itself gains 0.33 eV in that hybrid, on r²SCAN's lattice, by the distortion that the defect sets off.", "Counting from the valence-band top, the study from r²SCAN's energies, in HSE06's gap of 3.9 eV, has (+1/−1) at 3.59 eV. That puts (+1/−1) 0.27 eV below HSE06's conduction-band bottom.", "These further numbers aren't settled. By DD-RSH-CAM's own states, at +1, 0 and −1, (+1/−1) lies 0.55 eV below the conduction-band bottom."]}, "run_times": ["HSE06 single point, with a search for lower states, in our DFT code (80 atoms): 17 s on one H100.", "HSE06 relaxation, with a search for lower states, in our DFT code (80 atoms): 17 s on one H200.", "HSE06 band edges of the host in our DFT code (40 atoms): 43 s on 16 vCPUs (AMD EPYC).", "HSE06 relaxation of the host's own cell in our DFT code (40 atoms): 519 s on 8 vCPUs (Intel Xeon).", "HSE06 band edges of the host in our DFT code (40 atoms): 272 s on 8 vCPUs (Intel Xeon).", "HSE06 relaxation, with a search for lower states, in our DFT code, 4 runs (80 atoms): 877 to 1,790 s each on 8 vCPUs (AMD EPYC, Intel Xeon).", "DD-RSH-CAM single point, with a search for lower states, in our DFT code (80 atoms): 790 s on 8 vCPUs (AMD EPYC).", "DD-RSH-CAM relaxation, with a search for lower states, in our DFT code, 6 runs (80 atoms): 965 to 6,423 s each on 8 vCPUs (AMD EPYC, Intel Xeon).", "DD-RSH-CAM band edges of the host in our DFT code (40 atoms): 105 s on 16 vCPUs (AMD EPYC).", "DD-RSH-CAM relaxation of the host's own cell in our DFT code (40 atoms): 431 s on 8 vCPUs (AMD EPYC).", "DD-RSH-CAM band edges of the host in our DFT code (40 atoms): 444 s on 8 vCPUs (Intel Xeon).", "HSE06 single point of a reference in our DFT code, 2 runs (1 to 2 atoms): 18 to 27 s each on 8 vCPUs (AMD EPYC).", "r²SCAN single point, with a search for lower states, in our DFT code, 3 runs (80 atoms): 80 to 173 s each on 8 vCPUs (AMD EPYC, Intel Xeon).", "r²SCAN single point of a reference in our DFT code, 2 runs (1 to 2 atoms): 4 to 6 s each on 8 vCPUs (AMD EPYC)."]}